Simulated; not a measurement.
{"formula": "SrSn", "space_group": "Pnma", "property": "plasma frequency and Fermi velocity", "method": {"name": "r²SCAN", "program": "The DFT code and BoltzTraP2 26.3.1", "known_error": "In our tests on 28 metals, its plasma frequencies missed the measured ones by 13% in the median and were mostly too high, most of all in the magnets Fe and FeSn, at 1.7 and 2.6 times the measured."}, "notes": ["BoltzTraP2 interpolated the bands from 132 irreducible k-points. The sums over the Fermi surface are at 300 K, without spin–orbit coupling. The plasma frequency is Drude's, unscreened. All electrons are taken to have one mean free path λ, which isn't calculated. Correlations that make electrons heavier are left out."], "values": {"plasma_frequency_eV": 2.06, "rms_fermi_velocity_1e5_m_per_s": 4.36, "resistivity_times_mean_free_path_1e-16_ohm_m2": 55.7, "lowest_plasma_frequency_eV": 1.53, "highest_plasma_frequency_eV": 2.31, "resistivity_times_mean_free_path_along_best_axis_1e-16_ohm_m2": 45.1, "resistivity_times_mean_free_path_along_worst_axis_1e-16_ohm_m2": 84.6}, "structure": {"cell": {"a": 9.468, "b": 4.522, "c": 6.506}, "sites": [["Sr", "4c", 0.1813, 0.25, 0.1185], ["Sn", "4c", 0.0427, 0.25, 0.6297]], "relaxed_in": "r²SCAN", "starting_structure": "a guess, made by putting other elements into another crystal's structure, and relaxing or resizing it with learned potentials"}, "ground_state": {"method": "r²SCAN", "program": "dft", "energy_above_hull_meV_per_atom": 16, "magnetic_order": "none"}, "notes_on_the_results": {"notes": ["The plasma frequency is 2.31 eV along a, 2.23 along b and 1.53 along c, with a root mean square of 2.06. On their own k-mesh, these sums have 0.30 states per eV and atom at the Fermi level.", "The resistivity times λ is 45.1 × 10⁻¹⁶ Ω m² along b, 50.4 along a and 84.6 along c, with a harmonic mean of 55.7.", "The remaining notes are on the crystal's structure and ground state.", "The crystal lies 16 meV per atom above another structure of this formula, a measured one (COD 1541229) in space group Cmcm."]}, "run_times": {"this_property": ["r²SCAN single point with band energies (8 atoms, 168 k-points, bands at 60 k-points): 22 s on 4 vCPUs (AMD EPYC).", "r²SCAN single point with band energies, 2 runs (8 atoms, 168 k-points): 11 s (bands at 132 k-points) and 16 s (bands at 320 k-points) on 16 vCPUs (AMD EPYC).", "BoltzTraP2, band interpolation and Boltzmann transport, 2 runs (8 atoms, 6 bands): 4 s (60 irreducible k-points) and 4 s (132 irreducible k-points) on 4 vCPUs (AMD EPYC).", "Together these used 9.2 vCPU-minutes."]}}